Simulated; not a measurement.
{"formula": "Au2SnS3", "space_group": "Cmc2_1", "property": "Seebeck coefficient against doping and temperature", "of": {"carriers": "electrons"}, "method": {"name": "Boltzmann equation at a constant relaxation time, on r²SCAN's bands with spin–orbit coupling and without rVV10", "program": "The DFT code and BoltzTraP2 26.3.1", "known_error": "In our only tests with gaps over 1 eV in r²SCAN, on three oxides and TiCoSb, whose gaps reach 2.2 eV, it fell short of all 14 measured coefficients, typically by a third."}, "notes": ["BoltzTraP2 interpolated the bands from 192 k-points that symmetry leaves distinct, and misses further points near the edges by about 1 meV.", "Each mass is that of one parabolic band with as many electrons and the same conductivity or Seebeck coefficient.", "The values without an axis are for grains of all orientations side by side.", "While one sign of carrier conducts, the coefficient depends on how the relaxation time changes with energy, and not on its length. The second set of values has scattering in proportion to the density of states, which in doped crystals missed measurements by more, nearly always falling short, and sometimes had the wrong sign.", "The highest power factor is sought among the dopings of 10¹⁷ to 10²¹ per cm³ that give the coefficient the carriers' own sign, and leave the Fermi level within 0.5 eV of the gap.", "Doping only moves the Fermi level in the static crystal's bands, which is crude at 10²¹ per cm³. Phonon drag and polarons are left out, and whether the crystal can be so doped or so heated isn't calculated.", "The remaining notes are on the crystal's structure and ground state.", "The gap in r²SCAN+rVV10 is typically 20 to 30% too narrow, by our tests."], "caution": "Some of these results are doubtful; see the notes after them.", "structure": {"cell": {"a": 11.494, "b": 8.135, "c": 6.391}, "sites": [["Au", "8b", 0.1495, 0.0057, 0], ["Sn", "4a", 0, 0.3532, 0.3381], ["S", "4a", 0, 0.3658, 0.7202], ["S", "8b", 0.1757, 0.2013, 0.2564]], "relaxed_in": "r²SCAN+rVV10", "starting_structure": "a calculated one from the Alexandria database"}, "values": {"net_doping_per_cm3": [1e+18, 1e+19, 1e+20, 1e+21], "seebeck_coefficient_microvolt_per_K": {"300 K": [-528, -332, -158, -47], "600 K": [-634, -437, -246, -83], "900 K": [-685, -489, -293, -112]}, "seebeck_coefficient_with_scattering_by_density_of_states_microvolt_per_K": {"300 K": [-446, -253, -88, -9], "600 K": [-553, -356, -168, -32], "900 K": [-611, -417, -224, -60]}, "seebeck_coefficient_by_axis_microvolt_per_K": {"a": {"300 K": [-536, -340, -166, -44], "600 K": [-640, -442, -250, -79], "900 K": [-685, -489, -293, -106]}, "b": {"300 K": [-529, -333, -157, -40], "600 K": [-630, -432, -240, -73], "900 K": [-680, -482, -287, -105]}, "c": {"300 K": [-521, -326, -153, -60], "600 K": [-637, -440, -250, -99], "900 K": [-692, -498, -303, -124]}}, "conductivity_over_relaxation_time_1e18_per_ohm_m_s": {"300 K": [0.052, 0.51, 4.7, 30], "600 K": [0.039, 0.39, 3.7, 25], "900 K": [0.03, 0.29, 2.8, 21]}, "conductivity_over_relaxation_time_by_axis_1e18_per_ohm_m_s": {"a": {"300 K": [0.036, 0.36, 3.4, 23], "600 K": [0.028, 0.28, 2.7, 19], "900 K": [0.022, 0.22, 2.1, 16]}, "b": {"300 K": [0.07, 0.69, 6.4, 39], "600 K": [0.052, 0.52, 4.9, 32], "900 K": [0.039, 0.38, 3.7, 26]}, "c": {"300 K": [0.049, 0.49, 4.3, 27], "600 K": [0.036, 0.36, 3.4, 25], "900 K": [0.028, 0.28, 2.7, 22]}}, "undoped_seebeck_coefficient_microvolt_per_K": {"900 K": -119}, "undoped_seebeck_coefficient_with_scattering_by_density_of_states_microvolt_per_K": {"900 K": 169}, "undoped_seebeck_coefficient_by_axis_microvolt_per_K": {"a": {"900 K": -132}, "b": {"900 K": -526}, "c": {"900 K": 175}}, "undoped_conductivity_over_relaxation_time_1e18_per_ohm_m_s": {"900 K": 0.002}, "undoped_conductivity_over_relaxation_time_by_axis_1e18_per_ohm_m_s": {"a": {"900 K": 0.0015}, "b": {"900 K": 0.0019}, "c": {"900 K": 0.0026}}, "undoped_carriers_of_each_sign_per_cm3": {"900 K": 3.7e+16}, "fermi_level_above_the_conduction_band_bottom_eV": {"300 K": [-0.09, -0.03, 0.05, 0.19], "600 K": [-0.25, -0.13, 0.0, 0.18], "900 K": [-0.44, -0.26, -0.08, 0.15]}, "conductivity_mass_in_electron_masses": {"300 K": [0.55, 0.55, 0.6, 0.95], "600 K": [0.73, 0.73, 0.77, 1.1], "900 K": [0.95, 0.96, 0.99, 1.3]}, "seebeck_mass_in_electron_masses": {"300 K": [1.3, 1.3, 1.4, 1.6], "600 K": [1.5, 1.5, 1.5, 1.4], "900 K": [1.5, 1.5, 1.5, 1.4]}, "highest_power_factor_over_relaxation_time_1e10_W_per_m_K2_s": {"300 K": 12, "600 K": 27, "900 K": 34}, "doping_at_that_power_factor_per_cm3": {"300 K": 2e+20, "600 K": 3e+20, "900 K": 4e+20}, "seebeck_coefficient_at_that_power_factor_microvolt_per_K": {"300 K": -116, "600 K": -163, "900 K": -182}, "gap_of_these_bands_eV": 1.34}, "ground_state": {"method": "r²SCAN+rVV10", "program": "dft", "energy_above_hull_meV_per_atom": 94, "magnetic_order": "none"}, "notes_on_the_results": {"notes": ["The bands have a gap of 1.34 eV, against a gap of 1.41 eV without spin–orbit coupling.", "Within 0.3 eV of their bottom, the conduction bands have minima at a point near k = (0, 0.17, 0) (2 valleys), at a point near k = (0, 0.7, 0) (2 valleys, 0.01 eV higher) and at Γ (one valley, 0.29 eV higher). Here k is in the reciprocal axes of the conventional cell. Valleys with a barrier of under 15 meV between them count as one.", "The undoped values hang on the gap, and the coefficient above all on the assumption that electrons and holes have the same relaxation time. At 900 K the two sets disagree even in its sign, so the bands alone don't settle it. At 900 K they hold only for a perfect crystal, since a real one's defects can outnumber so few carriers. At 300 and 600 K the gap is too wide for the sums to give them.", "The remaining notes are on the crystal's structure and ground state.", "The crystal's relaxation moved far from the starting structure.", "Learned potentials relaxed some other structures of this formula and put them higher, and DFT didn't calculate them, so one may still be lower."]}, "run_times": {"this_property": ["r²SCAN single point, 2 runs (12 atoms): 11 s (36 k-points) and 27 s (144 k-points) on 4 vCPUs (AMD EPYC).", "r²SCAN single point with band energies, 5 runs (12 atoms, 36 k-points): from 13 s (bands at 7 k-points) to 29 s (bands at 56 k-points) on 4 vCPUs (AMD EPYC), summing to 88 s.", "r²SCAN+SOC single point with band energies, 3 runs (12 atoms, 36 k-points): from 36 s (bands at 79 k-points) to 1.9 min (bands at 109 k-points) on 16 vCPUs, summing to 3.1 min.", "BoltzTraP2, band interpolation and Boltzmann transport (12 atoms, 12 bands, 192 irreducible k-points): 4 s on 4 vCPUs (AMD EPYC).", "BoltzTraP2, band interpolation and search for valleys (12 atoms, 12 bands, 192 irreducible k-points): 2 s on 4 vCPUs (AMD EPYC).", "Together these used 59 vCPU-minutes."]}}